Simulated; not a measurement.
{"formula": "Tl2Cu2MnTe4", "space_group": "C2/m", "property": "relaxed structure and formation energy", "method": {"name": "r²SCAN+rVV10", "program": "our DFT code"}, "notes": ["A learned potential took the relaxation's first steps, and DFT finished it. No distortion of lower symmetry was looked for, except any that an order of spins or orbitals brings, so the crystal may be unstable against one.", "The values with spin–orbit coupling rest on a further run, with no atom moved and the spins started along c. All the others leave it out. In our tests on six compounds, our DFT code and VASP differed by 0.01 eV per atom on average in the coupling's effect on the formation energy.", "The hull is built from a list of measured and predicted phases of these elements, in the same method. Most of those were relaxed by a learned potential and then loosely by DFT, which in a few left the potential's cell as it was.", "In our tests the cohesive energies of 22 transition metals missed by 0.4 eV per atom on average, and a compound carries its elements' errors in proportion.", "Without spin–orbit coupling, which lowers free atoms of Tl, Pb, Bi and Po, the cohesive energy is too high.", "The states at the Fermi level are averaged over about 0.1 eV.", "A label such as Te1 counts that element's sites, in the structure's order.", "Our list of phases has no other structure of this formula, so none was compared.", "r²SCAN+rVV10 can give a metal moments that are too large, or that the real one lacks, and can choose the wrong order."], "values": {"formation_energy_eV_per_atom": -0.286, "energy_above_hull_meV_per_atom": 10, "cohesive_energy_eV_per_atom": 3.22, "band_gap_eV": 0.0, "states_at_fermi_level_per_eV_per_atom": 0.43, "unenhanced_sommerfeld_coefficient_mJ_per_K2_per_mol_of_atoms": 1.01, "density_g_per_cm3": 7.76, "volume_Å3_per_atom": 26.17, "magnetic_order": "ferromagnetic", "kind_of_order_is_decided_in_this_method": true, "net_moment_μB_per_formula_unit": 3.76, "formation_energy_with_spin_orbit_eV_per_atom": -0.261, "band_gap_with_spin_orbit_eV": 0.0, "states_at_fermi_level_with_spin_orbit_per_eV_per_atom": 0.45, "dimensions_of_bonding": 3, "is_polar": false, "nearest_neighbours_Å": {"Cu–Cu": 2.57, "Cu–Te": 2.59, "Mn–Te": 2.77, "Tl–Te": 3.37}, "neighbours": {"Tl": "7 Te (2 at 3.37, 3 at 3.49 and 2 at 3.51 Å), 1 Cu at 3.62 Å and 1 Tl at 3.76 Å", "Cu": "2 Cu at 2.57 Å, 4 Te (2 at 2.59, 1 at 2.62 and 1 at 2.65 Å) and 1 Tl at 3.62 Å [CuTe₄ tetrahedron, angles 99 to 121°]", "Mn": "6 Te (4 at 2.77 and 2 at 2.92 Å) [MnTe₆ octahedron]", "Te1": "3 Cu (2 at 2.59 and 1 at 2.62 Å), 1 Mn at 2.92 Å and 3 Tl (2 at 3.37 and 1 at 3.49 Å)", "Te2": "1 Cu at 2.65 Å, 2 Mn at 2.77 Å and 4 Tl (2 at 3.49 and 2 at 3.51 Å)"}, "shortest_distances_of_other_pairs_Å": {"Cu–Mn": 3.73}, "lowest_mixture_of_other_formulas": [{"formula": "TlCu2Te2", "space_group": "I4/mmm", "share_of_atoms": 0.556, "formation_energy_eV_per_atom": -0.184, "structure_is_from": "the Materials Project"}, {"formula": "TlMnTe2", "space_group": "R-3m", "share_of_atoms": 0.444, "formation_energy_eV_per_atom": -0.436, "structure_is_from": "Alexandria"}], "energy_above_that_mixture_meV_per_atom": 10}, "structure": {"cell": {"a": 15.754, "b": 4.018, "c": 8.037, "beta": 112.16}, "sites": [["Tl", "4i", 0.1275, 0, 0.5589], ["Cu", "4i", 0.3024, 0, 0.0082], ["Mn", "2a", 0, 0, 0], ["Te", "4i", 0.1981, 0, 0.1958], ["Te", "4i", 0.4786, 0, 0.2184]], "relaxed_in": "r²SCAN+rVV10", "before_relaxation": {"source": "a calculated one from the Alexandria database", "space_group": "C2/m", "cell": {"a": 15.719, "b": 4.081, "c": 8.136, "beta": 111.62}, "sites": [["Tl", "4i", 0.1314, 0, 0.5692], ["Cu", "4i", 0.3048, 0, 0.0126], ["Mn", "2a", 0, 0, 0], ["Te", "4i", 0.1934, 0, 0.1908], ["Te", "4i", 0.4813, 0, 0.2147]]}}, "notes_on_the_results": {"notes": ["Through its 7 Te, Tl shares faces with 3 Tl and 1 Mn, edges with 4 Tl, 3 Cu and 1 Mn, and corners with 7 Cu and 6 Mn. Through its 4 Te, Cu shares edges with 3 Tl, 2 Cu and 2 Mn, and corners with 7 Tl, 2 Cu (Cu–Te–Cu 102°) and 1 Mn. Through its 6 Te, Mn shares faces with 2 Tl, edges with 2 Tl, 4 Cu and 2 Mn, and corners with 12 Tl and 2 Cu.", "The formation energy is relative to hcp Tl, fcc Cu, antiferromagnetic δ-Mn (lower in r²SCAN+rVV10 than its usual form) and trigonal Te.", "The relaxed crystal is itself among the listed phases, one from Alexandria."], "on_the_method": {"known_error": "On compounds with a large volume per atom in our tests, it missed measured formation enthalpies by 0.06 eV per atom and volumes by 1.7% on average. Its competing phases and elements may have used any of our builds. Put on one zero, their energies agreed within 0.13 meV per atom in nine of ten, but about one magnetic run in fifty ended in another state."}}, "run_times": {"relaxation_and_ground_state": ["The learned potential PET-OMat, first guess at the structure, which DFT may not use (9 atoms): 9 s on 4 vCPUs (AMD EPYC).", "Our DFT code, r²SCAN+rVV10 single point (9 atoms, 48 k-points, spin-polarised): 15 s on 4 vCPUs (Intel Xeon).", "Our DFT code, r²SCAN+rVV10 single point, 9 runs (spin-polarised, light settings): from 5 s (9 atoms, 160 k-points) to 36 s (36 atoms, 36 k-points) on 16 vCPUs, summing to 2.8 min.", "Our DFT code, r²SCAN+rVV10 relaxation, 4 runs (spin-polarised): from 19 s (9 atoms, 200 k-points, 7 steps) to 81 s (18 atoms, 225 k-points, 3 steps) on 16 vCPUs (AMD EPYC), summing to 3.0 min.", "Our DFT code, r²SCAN+rVV10 single point with band energies (9 atoms, 432 k-points, bands at 239 k-points, spin-polarised): 24 s on 16 vCPUs (AMD EPYC).", "Our DFT code, r²SCAN+rVV10 single point with density of states (9 atoms, 80 k-points, 640-point k-mesh for the density of states, spin-polarised): 30 s on 16 vCPUs (Intel Xeon).", "Our DFT code, r²SCAN+rVV10+SOC single point with density of states (9 atoms, 80 k-points, 640-point k-mesh for the density of states): 59 s on 16 vCPUs (AMD EPYC).", "Together these used 2.1 vCPU-hours."]}}